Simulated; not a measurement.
{"formula": "AmTc2O8", "space_group": "P-3m1", "property": "orbital make-up of the electronic states", "method": {"name": "r²SCAN+rVV10, with Löwdin's projections of the states", "program": "our DFT code", "known_error": "In our tests on 61 crystals, our DFT code and VASP agreed within 0.05 eV on a centre and 1 point on a share nine times in ten, but another choice of orbitals often changes a share by 10 to 60% of itself, and typically moves a centre by 0.1 eV, or by 0.3 for an early metal's d and 0.7 for a metal's p."}, "notes": ["Our DFT code projects the states on free atoms' orbitals, made orthogonal by Löwdin's method, and our own script averages over energy, so counts and shares are approximate.", "A shell's centre is the mean energy of the middle 80% of its filled states, over all its element's atoms, and its marks are the means around their 10% and 90% points. Its count includes its share of the bonds, so a formally empty shell has one too.", "What a shell has below the lowest energy that is counted, as in the 2s bands of N, O and F, is left out, so its count can be short.", "Energies are from the Fermi level, and states are counted down to −12 eV. A shell may have gaps between its marks, so its centre is a mean and needn't be a level. Weight in a distant band can pull a mark far out, and the centre too.", "In reality the 5f states of Am are much changed by spin–orbit coupling and by correlation, which are left out, so their figures are only a rough guide.", "Densities of states are of both spins, and are converged to about 5%, except beside narrow peaks and in dips. Those at the Fermi level are averaged over about 0.1 eV, so beside a steep edge they take in its tail.", "The rest of the states lies in shells that aren't named, such as most elements' outer s, or in no orbital, as between the atoms. Most metals' empty p shells aren't projected on, so their neighbours' counts and shares take in part of that weight.", "The d shell of Am is wide enough to take in part of the neighbours' states, so its weight in the filled states and at the Fermi level can be too high.", "The remaining notes are on the crystal's structure and ground state.", "Nearly all the compounds of Am from which the hull is built are copies of like elements' compounds, so a missing competing phase is likelier than usual.", "A partly filled 5f shell has several states in r²SCAN, and a calculation can end in one that is up to 0.1 eV per atom above the lowest, with another gap and another ranking of the magnetic orders. In our tests against measurement, r²SCAN bound trivalent americium too weakly, by about 0.8 eV for each Am atom, and tetravalent by 0.4. So it can make americium divalent where it really isn't.", "The ground state's moments on americium are the spins alone, without the orbital moments that spin–orbit coupling brings. In trivalent americium, the usual kind, the orbital moment cancels the spin, so americium may really have no moment.", "r²SCAN puts the filled 5f levels of americium too high and the empty ones too low, which can close a gap, and then makes its magnetic order unreliable.", "Without a U, r²SCAN+rVV10 can turn an insulating oxide or halide with moments into a metal.", "r²SCAN+rVV10 can give a metal moments that are too large, or that the real one lacks, and can choose the wrong order."], "structure": {"cell": {"a": 6.319, "c": 4.891}, "sites": [["Am", "1a", 0, 0, 0], ["Tc", "2d", "1/3", "2/3", 0.3619], ["O", "2d", "1/3", "2/3", 0.7086], ["O", "6i", 0.1818, 0.8182, 0.2535]], "relaxed_in": "r²SCAN+rVV10", "starting_structure": "a guess, made by putting other elements into another crystal's structure, with its cell estimated from like compounds, by learned potentials and a fit to DFT's volumes"}, "values": {"filled_shells": {"Am 6d": {"electrons_per_atom": 1.0, "centre_eV": -5.9, "lower_mark_eV": -7.9, "upper_mark_eV": -3.6}, "Am 5f": {"electrons_per_atom": 6.4, "centre_eV": -0.53, "lower_mark_eV": -1.8, "upper_mark_eV": -0.2}, "Tc 4d": {"electrons_per_atom": 4.3, "centre_eV": -7.22, "lower_mark_eV": -7.9, "upper_mark_eV": -5.1}, "O 2p": {"electrons_per_atom": 4.6, "centre_eV": -5.04, "lower_mark_eV": -7.5, "upper_mark_eV": -3.6}}, "states_at_the_fermi_level_per_eV_per_atom": null, "mean_states_per_eV_per_atom_in_ranges_from_the_fermi_level": {"−1.5 to 0 eV": 0.42, "−0.3 to 0 eV": 0.5, "0 to 0.3 eV": 0.14, "0 to 1.5 eV": 0.49}, "shares_at_the_fermi_level_percent": {"Am 5f": 67, "Tc 4d": 14, "O 2p": 14, "Am 6d": 2, "the rest": 3}, "states_at_the_fermi_level_per_eV_per_atom_of_its_element": null}, "ground_state": {"method": "r²SCAN+rVV10", "program": "our DFT code", "energy_above_hull_meV_per_atom": 16, "magnetic_order": "ferromagnetic"}, "notes_on_the_results": {"notes": ["No value is given for the states at the Fermi level, since the states vary too steeply with energy there for an average to describe them.", "Within 1.5 eV of the Fermi level the density of states, per eV and atom and averaged over about 0.1 eV, is highest (1.57) at −0.60 eV. It stays above half of that from −0.72 to −0.43 eV. Unaveraged, it is under 0.002, as in a gap or a very light band, from about −3.31 to −0.86 eV.", "The remaining notes are on the crystal's structure and ground state.", "The crystal's relaxation began in space group P-3 with 11 atoms in the primitive cell, and ended within 0.03 Å of the higher symmetry of space group P-3m1."]}, "run_times": {"this_property": ["Our DFT code, r²SCAN+rVV10 single point with density of states (11 atoms, 7×7×7 k-mesh, 2,016-point k-mesh for the density of states, spin-polarised): 85 s on 16 vCPUs (Intel Xeon)."]}}